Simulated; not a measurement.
{"formula": "SbF3", "space_group": "R-3", "property": "relaxed structure and formation energy", "method": {"name": "r²SCAN+rVV10", "program": "our DFT code", "known_error": "On crystals of molecules or chains in our tests, it missed measured formation enthalpies by 0.07 eV per atom and volumes by 3% on average; but in 131 F-rich crystals, r²SCAN+rVV10, mostly without a U, made every volume smaller than the measured one, by 6% on average. Its competing phases and elements may have used any of our builds. Put on one zero, their energies agreed within 0.13 meV per atom in nine of ten, but about one magnetic run in fifty ended in another state."}, "notes": ["The values with spin–orbit coupling rest on a further run, with no atom moved. All the others leave it out. In our tests on six compounds, our DFT code and VASP differed by 0.01 eV per atom on average in the coupling's effect on the formation energy.", "The hull is built from a list of measured and predicted phases of these elements, in the same method. Most of those were relaxed by a learned potential and then loosely by DFT, which in a few left the potential's cell as it was.", "The cohesive energy is relative to free atoms, and not to free molecules.", "The formation energy is relative to rhombohedral Sb and F₂ molecules.", "In a crystal of molecules, the gap in r²SCAN+rVV10 was typically 35 to 45% narrower than by G₀W₀ in our tests."], "values": {"formation_energy_eV_per_atom": -2.432, "energy_above_hull_meV_per_atom": 78, "cohesive_energy_eV_per_atom": 3.8, "band_gap_eV": 5.06, "gap_is_direct": false, "least_direct_gap_eV": 5.43, "density_g_per_cm3": 3.7, "volume_Å3_per_atom": 20.06, "magnetic_order": "none", "formation_energy_with_spin_orbit_eV_per_atom": -2.421, "band_gap_with_spin_orbit_eV": 5.02, "least_direct_gap_with_spin_orbit_eV": 5.39, "dimensions_of_bonding": 0, "is_polar": false, "nearest_neighbours_Å": {"Sb–F": 1.96}, "neighbours": {"Sb": "6 F (3 at 1.96 and 3 at 2.52 Å) [SbF₃ trigonal pyramid]", "F": "2 Sb at 1.96 and 2.52 Å (110° apart)"}, "shortest_distances_of_other_pairs_Å": {"Sb–Sb": 3.69}, "lowest_mixture_of_other_formulas": [{"formula": "Sb2F7", "space_group": "P2_1/m", "share_of_atoms": 0.964, "formation_energy_eV_per_atom": -2.521, "structure_is_from": "the Materials Project"}, {"formula": "Sb", "share_of_atoms": 0.036}], "energy_above_that_mixture_meV_per_atom": -1}, "measured": ["Measured on SbF3 (Ama2): cohesive energy 3.66 eV per atom (heats of formation).", "Measured on SbF3 (Ama2): cohesive energy 352 kcal/mol (298 K).", "Measured on SbF3 (orthorhombic, Ama2): density 4.379 g/cm³ (294 K).", "Measured on SbF3 (Ama2): density 4.42 g/cm³ (single crystal, X-ray density, X-ray diffraction).", "Measured on SbF3 (Ama2): formation enthalpy -915.9 kJ/mol (298 K).", "Measured on SbF3 (orthorhombic, Ama2): formation enthalpy -915.5 kJ/mol (298 K).", "Measured on SbF3 (orthorhombic, Ama2): formation enthalpy -915.5 kJ/mol, or -2.372 eV/atom (298 K).", "Measured on SbF3 (Ama2): optical gap 4.3 eV (UV-vis-NIR absorption edge).", "Measured on SbF3 (Ama2): volume 16.76 Å³/atom (diffraction)."], "structure": {"cell": {"a": 6.249, "c": 14.235}, "sites": [["Sb", "6c", 0, 0, 0.1394], ["F", "18f", 0.0201, 0.2564, 0.2243]], "relaxed_in": "r²SCAN+rVV10", "before_relaxation": {"source": "a calculated one from the Open Quantum Materials Database", "space_group": "R-3", "cell": {"a": 5.922, "c": 12.39}, "sites": [["Sb", "6c", 0, 0, 0.1355], ["F", "18f", 0.0251, 0.2744, 0.239]]}}, "notes_on_the_results": {"notes": ["DFT reaches this structure both by itself and after a learned potential has taken the relaxation's first steps. No distortion of lower symmetry was looked for, except any that an order of spins or orbitals brings, so the crystal may be unstable against one.", "Through its 6 F, Sb shares edges with 3 Sb.", "The strongest bonds, judged by their lengths, form separate SbF₃ groups, and the shortest contact between those is Sb–F at 2.52 Å.", "The crystal lies 78 meV per atom above another structure of this formula, a measured one (COD 1527327) in space group Ama2. That structure has a formation energy of −2.510 eV per atom and 15.5 Å³ per atom, and is listed with 8 atoms in its primitive cell. On its own mesh of k-points, that structure's gap is 5.1 eV in r²SCAN+rVV10.", "No moments survive from a start with parallel spins.", "The band gap is indirect, from Γ to the zone-boundary point k = (0.5, 0, 0.5). The least direct gap lies at a point near k = (0.45, −0.03, 0.29). Here k is in the reciprocal axes of the conventional cell."]}, "run_times": {"relaxation_and_ground_state": ["The learned potential PET-MAD, first guess at the structure, which DFT may not use (8 atoms): 16 s on 4 vCPUs (AMD EPYC).", "Our DFT code, r²SCAN+rVV10 single point, 3 runs (8 atoms): from 6 s (50 k-points) to 8 s (4×4×4 k-mesh, spin-polarised) on 4 vCPUs (Intel Xeon), summing to 21 s.", "Our DFT code, r²SCAN+rVV10 relaxation, 3 runs (8 atoms): from 8 s (50 k-points, 3 steps) to 15 s (4×4×4 k-mesh, 10 steps) on 4 vCPUs (Intel Xeon), summing to 37 s.", "Our DFT code, r²SCAN+rVV10 relaxation (8 atoms, 7×7×7 k-mesh, 2 steps): 7 s on 16 vCPUs (Intel Xeon).", "Our DFT code, r²SCAN+rVV10 single point with band energies, 4 runs (8 atoms, 4×4×4 k-mesh): from 9 s (bands at 15 k-points) to 17 s (bands at 81 k-points) on 4 vCPUs (Intel Xeon), summing to 46 s.", "Our DFT code, r²SCAN+rVV10+SOC single point with band energies (8 atoms, 50 k-points, bands at 11 k-points): 5 s on 16 vCPUs (Intel Xeon).", "Together these used 11 vCPU-minutes."]}}